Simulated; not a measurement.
{"formula": "CsCuPS4", "space_group": "I4/mcm", "property": "magnetic ground state among collinear orders", "method": {"name": "r²SCAN+rVV10", "program": "dft", "known_error": "On insulators without a U in our tests, it told rightly whether a magnet has a net moment or is an antiferromagnet in 124 of 135, missed measured ordered moments by 0.4 μB on average, and gave an order to 9 of 22 that really have none. Its competing phases and elements may have used any of our builds. Put on one zero, their energies agreed within 0.13 meV per atom in nine of ten, but about one magnetic run in fifty ended in another state."}, "notes": ["The moments are spins alone, and a site's is that within a sphere whose radius is about 0.4 of its atom's shortest bond.", "Without a U, the gap in r²SCAN+rVV10 of a compound with moments on an open d shell can be several times too narrow."], "caution": "Some of these results are doubtful; see the notes after them.", "structure": {"cell": {"a": 8.513, "c": 11.994}, "sites": [["Cs", "4a", 0, 0, 0.25], ["Cu", "4d", 0, 0.5, 0], ["P", "4b", 0, 0.5, 0.25], ["S", "16l", 0.1304, 0.6304, 0.1404]], "relaxed_in": "r²SCAN+rVV10", "starting_structure": "a calculated one from the Open Quantum Materials Database"}, "values": {"magnetic_order": "antiferromagnetic", "kind_of_order_is_decided_in_this_method": true, "net_moment_μB_per_formula_unit": 0.0, "site_moments_μB": {"Cu": [0.39, -0.39], "S": [0.07, -0.07]}, "list_of_orders": [{"order": "the ground state's order (spins opposed in none of the Cu–Cu pairs at 6.00 Å and all at 6.02 Å)", "energy_meV_per_magnetic_atom": -25}, {"order": "spins opposed in all of the Cu–Cu pairs at 6.00 Å and none at 6.02 Å", "energy_meV_per_magnetic_atom": -23}, {"order": "spins opposed in none of the Cu–Cu pairs at 6.00 Å and half at 6.02 Å", "energy_meV_per_magnetic_atom": -12.5}, {"order": "spins opposed in half of the Cu–Cu pairs at 6.00 Å and half at 6.02 Å", "energy_meV_per_magnetic_atom": -12.3}, {"order": "parallel spins", "energy_meV_per_magnetic_atom": 0}]}, "ground_state": {"method": "r²SCAN+rVV10", "program": "dft", "energy_above_hull_meV_per_atom": 38}, "notes_on_the_results": {"notes": ["By their coarse meshes of k-points, the list's energies can be several meV off.", "Spins are parallel out to 6.00 Å, and opposed in all of the Cu–Cu pairs at 6.02 Å and in all at 8.50 Å. The spins form alternating (100) layers, 4.3 Å apart.", "This is the lowest state found from eight collinear starts. The list's distances and energies, per Cu, are from rougher runs with fewer k-points, on the structure relaxed from parallel spins. With the full k-points, and relaxed only where that promised a gain, this state lies 25 meV per Cu below parallel spins. Relaxing this order promised next to no gain, so its structure is the one to which the parallel start relaxed. The list leaves out further states, from −10.0 up."]}}